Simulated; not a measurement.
{"formula": "Bi2O2(SO3)", "space_group": "P1", "property": "second-order optical susceptibility", "method": {"name": "r²SCAN perturbation theory to third order, for the electrons at low frequency with the ions held", "program": "The DFT code, with our own scripts for the figures over directions", "known_error": "In our tests on 17 crystals with gaps over 1.5 eV in r²SCAN, a main entry was typically 15% from the one measured with infrared light and at worst 3 times it, in NaNO₂, and small entries were far rougher."}, "notes": ["The response has local fields but no excitons, and keeps r²SCAN's own gap, which is about 2.6 eV on its k-mesh, though a mesh can miss the band edges.", "d is half of χ⁽²⁾, in Voigt's notation with x along a and y in the plane of a and b. Symmetry, and Kleinman's at low frequency, gives the entries that aren't listed, and all change sign in the inverted crystal.", "A powder's d is Kurtz and Perry's root mean square over orientations, which ignores phase matching. The largest d is a size, without its sign.", "Miller's ratio is the powder's d over the cube of the mean linear susceptibility.", "Where a cation has a lone pair, as Pb, Bi and Sn can, r²SCAN can greatly overstate the polar distortion, as it did in PbTiO₃ and Sn₂P₂S₆.", "The tests that give the known error had no compound of Bi.", "The values leave out spin–orbit coupling.", "The remaining notes are on the crystal's structure and ground state.", "With spin–orbit coupling a gap in r²SCAN is usually too narrow, so it needn't be nearer the real one than the gap without."], "values": {"powder_d_pm_per_V": 5.97, "largest_d_with_pump_and_harmonic_polarised_alike_pm_per_V": 10.8, "light_polarised_for_that_d": "at θ = 70° from z and φ = −176° from x", "d_pm_per_V": {"d11": 9.05, "d22": -6.94, "d31": -3.0, "d12": 2.44, "d23": 1.34, "d13": 1.28, "d33": -1.19, "d14": -0.6, "d16": -0.1, "d32": 0.07}, "refractive_indices_for_light_polarised": {"at θ = 29° from z and φ = 25° from x": 2.163, "at θ = 88° from z and φ = 119° from x": 2.277, "at θ = 61° from z and φ = −150° from x": 2.332}, "miller_ratio_pm_per_V": 0.087}, "structure": {"cell": {"a": 4.154, "b": 4.244, "c": 6.966, "alpha": 105.49, "beta": 99.94, "gamma": 91.96}, "sites": [["Bi", "1a", 0, 0, 0], ["Bi", "1a", 0.4468, 0.3031, 0.6461], ["S", "1a", 0.7728, 0.5713, 0.3531], ["O", "1a", 0.1379, 0.5208, 0.3791], ["O", "1a", 0.5254, 0.8237, 0.8094], ["O", "1a", 0.644, 0.3762, 0.128], ["O", "1a", 0.7464, 0.9236, 0.355], ["O", "1a", 1.0029, 0.3303, 0.8113]], "relaxed_in": "r²SCAN", "starting_structure": "a calculated one from the Alexandria database"}, "ground_state": {"method": "r²SCAN", "program": "dft", "energy_above_hull_meV_per_atom": 102, "magnetic_order": "none"}, "notes_on_the_results": {"notes": ["The remaining notes are on the crystal's structure and ground state.", "Without spin–orbit coupling, a wide gap in r²SCAN of an oxide of Bi is typically within about 10% of the measured edge of absorption."]}, "run_times": {"this_property": ["r²SCAN DFPT Raman tensors and χ⁽²⁾ with their ground state (8 atoms, 48 k-points, 144-point k-mesh for the density and further k-points of its own for the field's response): 1.9 min on 16 vCPUs (AMD EPYC)."]}}